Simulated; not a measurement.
{"formula": "Ca2AgSi", "space_group": "Fm-3m", "property": "optical response and colour of a metal", "method": {"name": "r²SCAN", "program": "dft", "known_error": "In our tests on 21 metals, its reflectance near 633 nm missed the measured one by 4 percentage points in the median, but by 19 to 28 in copper, TiN and AuAl₂, and in an earlier test by 38 in VN."}, "notes": ["The spectrum is that of independent particles, without local fields or spin–orbit coupling. The free electrons' damping isn't calculated, but taken as 0.1 eV. The transitions between bands are smeared by 0.1 eV, and their lifetimes, which would smooth peaks and dips, are left out.", "A reflectance is a flat surface's at normal incidence, and the colour is that of its mirror reflection in daylight. They and ε are means over polarisations. The film is free-standing and has that mean ε, and the sunlight is AM1.5G. The sphere is far smaller than the wavelength, and a value for a range is a mean over photon energy. The dip is the lowest clear local minimum from 390 to 750 nm, and its place is only rough.", "r²SCAN puts the filled d bands of Ag too high, so any transitions from them begin too low, in a true metal by some tenths of an eV.", "The lowest plasmon is taken as the first energy at which ε₁ rises through zero with an ε₂ under 2, or under 5 if that zero is sharp. The strongest peak of energy loss can lie far higher. Over 8 eV ε₁ often grazes zero, so the plasmon can be many eV wide, and another zero could have counted. Its energy hasn't been tested against measurement."], "values": {"unscreened_plasma_energy_of_free_electrons_eV": 4.07, "lowest_plasmon_eV": 11.67, "interband_onset_eV": 0.44, "reflectance_percent": {"450 nm": 53, "550 nm": 48, "633 nm": 50, "650 nm": 51}, "permittivity_at_633_nm": {"ε1": -0.25, "ε2": 16}, "dip_in_reflectance": {"wavelength_nm": 520, "reflectance_percent": 46}, "interband_ε2": {"0.5 eV": 2.7, "0.75 eV": 23, "1 eV": 21, "1.25 eV": 11, "1.5 eV": 16, "2 eV": 15, "3 eV": 10, "5 eV": 3.9}, "plasmonic_quality_−ε1/ε2_at_633_nm": 0.02, "colour_CIELAB": {"L*": 75, "a*": 4, "b*": -4, "C*": 6}, "sunlight_absorbed_by_an_opaque_piece_percent": 48, "daylight_through_a_10_nm_film_percent": 30, "absorption_of_a_small_sphere_in_water_um2_per_um3": {"400 to 700 nm": 19, "700 to 1350 nm": 7.3}, "mean_interband_ε2_from_800_to_2500_nm": 17}, "structure": {"cell": {"a": 7.233}, "sites": [["Ca", "8c", 0.25, 0.25, 0.25], ["Ag", "4a", 0, 0, 0], ["Si", "4b", 0.5, 0.5, 0.5]], "relaxed_in": "r²SCAN", "starting_structure": "a calculated one from the Alexandria database"}, "ground_state": {"method": "r²SCAN", "program": "dft", "energy_above_hull_meV_per_atom": 77, "magnetic_order": "none"}, "notes_on_the_results": {"notes": ["The mean ε₁ first rises through zero at 0.66 eV, but with an ε₂ of 18 that is too damped to count as a plasmon. The lowest zero that is sharp, or has little loss, is the plasmon at 11.67 eV.", "Up to 8 eV, the mean ε₂ of the transitions between bands has local peaks of 35 at 0.9 eV, 21 at 1.7 eV and 5.8 at 5.6 eV. It first reaches 1 at 0.44 eV. A clear window, in which it stays under 1 just above the plasmon, is looked for only where the plasmon lies under 5 eV.", "Between 0.5 and 5 eV, a small sphere of it in water absorbs with its most prominent peak at 4.28 eV, where its cross-section for each volume is 108 μm² per μm³ and ε is −2.2 + 3.8i. The sphere's plasmon needs ε₁ near −3.5 and a small ε₂."]}, "run_times": {"this_property": ["r²SCAN single point with independent-particle optics (4 atoms, 9×9×9 k-mesh, 60 bands, k·p interpolation between the k-points): 24 s on 4 vCPUs (Intel Xeon)."]}}